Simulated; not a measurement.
{"property": "binding of a point defect to a dislocation", "host": "GaP", "host_structure": "zinc-blende", "dislocation": "30° Shockley partial", "burgers_vector": "1/6⟨112⟩, 2.23 Å long", "line": "⟨110⟩", "glide_plane": "{111}", "core": "Ga core", "form": "glide set, with its core atoms paired along the line", "defect": "Ti in place of Ga", "series": ["Substitutes for Ga, and its vacancy, at the 30° Shockley partial (Ga core) in GaP, by defect", "Ti in place of Ga at the dislocations of GaP, by dislocation"], "definition": "The defect's energy in the perfect crystal less that at its best place found at the core, each over the same cell without it, so that a positive value means attraction. The defect is defined by the atoms added and removed, and may take any shape. The main value has the Fermi level at the middle of each method's own gap, and on each side the charge that HSE06 makes stable there, among those found. The cores' own bands keep their filling.", "cell": "A periodic cell of 576 atoms, 15.4 Å long along the line, has two straight dislocations of opposite sign, joined by a ribbon of intrinsic stacking fault. Each lies 19 Å from the nearest other, and the cell was strained to cancel its mean stress, except along the line. The two cores are chemically unlike, and can carry opposite charges, which shifts each one's electrostatic potential. One dislocation takes the defect.", "method": "Plane-wave PAW DFT in our DFT code, at 0 K, with no vibrations or spin–orbit coupling. Every run has a cutoff of 330 eV (the middle of its fade, and below the program's default for many elements) and Gaussian smearing of 0.01 eV. r²SCAN relaxed the structures, at its own lattice. The values in HSE06 and a dielectric-dependent r²SCAN hybrid (10.7% exact exchange, which is 1/ε∞ in r²SCAN) are single points on those. Each supercell's energy follows our DFT code's search for lower electronic states, magnetic ones included. The reference is a perfect supercell of 576 atoms with the same length along the line. Forces are under 0.02 eV/Å, at the k-point (¼, ¼, ¼). Charged cells have Kumagai and Oba's correction, with r²SCAN's static permittivity (a mean of 11.4), and the two cells are aligned by the potential at the atoms farthest from the cores. A charge counts only where our own test finds its carriers bound to the defect, and not spread through the cell or along a core. A carrier that only a hybrid's own relaxation would trap is missed.", "search": "At the core the learned potential PET-MAD made 62 relaxations, from unlike sites and from random leaps. At each charge of the main search another learned potential relaxed 42 starts. DFT relaxed 25 structures: the lowest of those and some sites picked for their strain or bonding, and at other charges its own lowest and some with a bond opened, and some for their likeness to the crystal's best. The perfect crystal was searched likewise, with 3 in DFT.", "known_errors": "This kind of calculation missed its small check against measurements. In Si, r²SCAN binds neutral O 44% and neutral B 90% more strongly than measured, and neutral Au 53% more weakly, though measurements average over sites. A weaker check of sites, mostly against images of nitride alloys, passed with 9 of 10: in eight cases in GaN, AlN and diamond (four from one experiment) r²SCAN puts the solute on the observed side of the core, as its size alone would, and in GaN it picks the dislocation that gathers more Al, but not the one that gathers more Mg. Binding energies in other hosts, and the charge levels, are unchecked. In 15 repeats, a cell with 1.8 times the atoms changed r²SCAN's binding by 0.025 eV (3%) on average, and by up to 0.08 eV (20%) for a charged dopant in GaAs. In 5, a longer line changed it by 0.016 eV (1%) on average. In 29 random cases, two searches from different seeds, one twice as wide and neither with exchanges of atoms, gave main values within 0.05 eV in 25. For a vacancy and an interstitial in SiC they differed by 0.6 and 0.7 eV (19 and 66%). In 6 cases the energy at some charge differed by over 0.1 eV, so the other charges and the levels are less sure. On 67 bindings in 14 semiconductors, r²SCAN in VASP differed by 0.024 eV (2%) on average, and at most by 0.18 eV (43%), for Cu in InP. That leaves out five in which VASP ended in another spin state, and those in which it gave no value. In 58 tests of r²SCAN, PBEsol and RPBE on small cells, these settings gave forces within 0.5% of those at 600 eV with the default cores.", "charge": {"at_the_core": 0, "in_the_perfect_crystal": 0}, "binding_energy_eV": {"r²SCAN": 0.42, "HSE06": 0.42, "dielectric-dependent r²SCAN hybrid": 0.44}, "by_charge": {"+3": {"r²SCAN at the core": "4 P at 2.37–2.44 Å, 0.0 μB, but not stable while the clean core is neutral, so the core itself may hold these carriers", "r²SCAN in the perfect crystal": "not calculated"}, "+2": {"r²SCAN at the core": "4 P + 1 Ga at 2.37–2.96 Å, 1.0 μB, but not stable while the clean core is neutral, so the core itself may hold these carriers", "r²SCAN in the perfect crystal": "not calculated"}, "+1": {"r²SCAN at the core": "4 P at 2.36–2.45 Å, 0.0 μB", "r²SCAN in the perfect crystal": "4 P at 2.39 Å, 0.0 μB", "binding_eV": {"r²SCAN": 0.61, "HSE06": 0.64}}, "0": {"r²SCAN at the core": "4 P at 2.43–2.48 Å, 1.0 μB", "r²SCAN in the perfect crystal": "4 P at 2.42 Å, 1.0 μB", "binding_eV": {"r²SCAN": 0.42, "HSE06": 0.42}}, "−1": {"r²SCAN at the core": "4 P at 2.41–2.52 Å, 2.0 μB", "r²SCAN in the perfect crystal": "4 P at 2.43–2.44 Å, 2.0 μB"}}, "charge_levels": {"about": "Transitions between the charges that count, in eV above the perfect crystal's valence edge, so with no shallow, hydrogen-like ones. HSE06 has only the charges that r²SCAN makes stable, or nearly so, in or near its gap, at the core or in the crystal. The core's are given only within the window in which the clean core stays neutral, as judged by the clean array's bands and by opening a bond to trap two carriers.", "r²SCAN": {"crystal's_gap": 1.85, "in_the_perfect_crystal": {"+1/0": 0.57, "0/−1": 1.27}, "window": [0.42, 1.47], "at_the_core": {"+1/0": 0.76}, "binding_eV_with_the_Fermi_level_at_the_window's_ends": [0.61, 0.23]}, "HSE06": {"crystal's_gap": 2.23, "in_the_perfect_crystal": {"+1/0": 0.57, "0/−1": 1.56}, "window": [0.71, 1.96], "at_the_core": {"+1/0": 0.79, "0/−1": 1.78}, "binding_eV_with_the_Fermi_level_at_the_window's_ends": [0.5, 0.2]}}, "by_place": {"about": "r²SCAN's binding at each unlike place that it relaxed, with the charge 0 there and in the perfect crystal.", "columns": ["x from the core's middle (Å)", "y", "the clean site's volume (% over the crystal's)", "nearest atoms", "binding (eV)"], "rows": [[1.7, -2.6, 5.1, "4 P at 2.43–2.48 Å", 0.42], [2.9, 0.4, -3.2, "4 P + 1 Ga at 2.41–2.96 Å", 0.38], [3.1, 0.5, 1.1, "4 P at 2.40–2.46 Å", 0.35], [-2.8, 0.5, -3.2, "4 P + 1 Ga at 2.40–2.98 Å", 0.31], [-0.9, 3.6, -4.7, "4 P at 2.38–2.46 Å", 0.15], [-9.5, -8.9, 0.2, "4 P at 2.42–2.43 Å", 0.02, "between the dislocations"], [0.2, 0.6, 1.2, "3 P + 1 Ga at 2.37–2.68 Å", -0.42]]}, "structures_in_r²SCAN": {"about": "Of the main states. Atoms are given in Å from the guest, with z along the line, and at the core y normal to {111}. The crystal's nearest neighbours are 2.36 Å apart. A Löwdin charge depends on its basis, and suits only a comparison of the two places.", "clean_core": {"period_ang": 7.71, "in_7.71_ang_of_line": {"rings_of_3_4_5_or_7_atoms": {"5": 3}, "atoms_without_their_four_usual_neighbours": {"Ga bonded to 1 Ga and 3 P": 2}}, "shortest_and_longest_bonds_ang": {"Ga–P": [2.32, 2.46], "Ga–Ga": [2.48, 2.48]}, "least_and_greatest_bond_angle_deg": [88, 128]}, "at_the_core": {"ang_from_the_core's_middle": 3.1, "side": "away from the extra half-plane (stretched)", "clean_site's_Voronoi_volume_percent_over_the_crystal's": 5.1, "clean_site's_neighbours": {"P": 4}, "nearest_atoms": "4 P at 2.43–2.48 Å", "ang_off_its_site": 0.07, "host_atoms_that_moved_over_0.3_bonds": 0, "Lowdin_charge_e": 0.94, "moment_added_to_the_cell_muB": 1.0, "guest's_Hirshfeld_moment_muB": 0.87, "atoms": ["Ti 0.00 0.00 0.00", "P 0.29 2.36 0.52", "P 1.20 -0.92 -1.93", "P 1.26 -0.84 1.93", "P -2.29 -0.80 -0.51", "Ga 1.44 3.08 -1.44", "Ga -3.42 -0.04 1.40", "Ga 0.10 -0.07 -3.86", "Ga 0.13 -0.05 3.86", "Ga 1.16 -3.21 1.82", "Ga 3.46 -0.10 -1.81", "Ga -2.25 -3.18 -0.36", "Ga -1.68 3.32 1.47", "Ga 1.16 -3.27 -2.03", "Ga 3.51 -0.10 2.04", "P -2.17 -0.76 3.40", "P 0.43 2.25 -3.42", "Ga 1.55 3.10 2.39"]}, "in_the_perfect_crystal": {"nearest_atoms": "4 P at 2.42 Å", "ang_off_its_site": 0.0, "host_atoms_that_moved_over_0.3_bonds": 0, "Lowdin_charge_e": 0.92, "moment_added_to_the_cell_muB": 1.0, "guest's_Hirshfeld_moment_muB": 0.82, "relaxation_volume_from_the_cell's_pressure_ang3": 5.9, "atoms": ["Ti 0.00 0.00 0.00", "P -0.02 2.42 0.00", "P 1.16 -0.82 -1.97", "P 1.16 -0.82 1.97", "P -2.29 -0.79 0.00", "Ga 0.00 0.00 3.86", "Ga 0.00 0.00 -3.86", "Ga 2.23 3.15 0.00", "Ga -2.23 -3.16 0.00", "Ga -1.13 3.18 -1.94", "Ga -1.13 3.18 1.94", "Ga -3.37 0.00 -1.94", "Ga -3.37 0.00 1.94", "Ga 3.37 -0.01 -1.94", "Ga 3.37 -0.01 1.94", "Ga 1.13 -3.17 1.94", "Ga 1.13 -3.17 -1.94"]}}, "run_times": ["r²SCAN relaxation of the host alone in the dipole's cell, with a search for lower electronic states, in our DFT code (576 atoms): 46 s on one H200.", "a search of a defect's sites and shapes, with the learned potential PET-MAD, 2 runs (576 atoms): 205 to 428 s each on 16 vCPUs (AMD EPYC 9755).", "r²SCAN relaxation of the defect in the dipole's cell, with a search for lower electronic states, in our DFT code, 25 runs (576 atoms): 75 to 171 s each on one H100.", "relaxations with a learned potential, and not DFT, 8 runs (576 atoms): 4 to 8 s each on one shared H100.", "r²SCAN relaxation of the host after the guest has left, in the dipole's cell, with a search for lower electronic states, in our DFT code (576 atoms): 54 s on one H100.", "HSE06 single point of the defect in the dipole's cell, with a search for lower electronic states, in our DFT code, 4 runs (576 atoms): 150 to 249 s each on one H100.", "HSE06 single point of the host alone in the dipole's cell, with a search for lower electronic states, in our DFT code (576 atoms): 86 s on one H100.", "r²SCAN relaxation of carriers that the clean core traps, in the dipole's cell, with a search for lower electronic states, in our DFT code, 2 runs (576 atoms): 43 to 76 s each on one H100.", "HSE06 single point of carriers that the clean core traps, in the dipole's cell, with a search for lower electronic states, in our DFT code (576 atoms): 87 s on one H100.", "dielectric-dependent r²SCAN hybrid single point of the defect in the dipole's cell, with a search for lower electronic states, in our DFT code (576 atoms): 276 s on one H100.", "dielectric-dependent r²SCAN hybrid single point of the host alone in the dipole's cell, with a search for lower electronic states, in our DFT code (576 atoms): 116 s on one H200.", "r²SCAN relaxation of the host alone in the perfect supercell, with a search for lower electronic states, in our DFT code (576 atoms): 35 s on one H200.", "r²SCAN relaxation of the defect in the perfect supercell, with a search for lower electronic states, in our DFT code, 3 runs (576 atoms): 80 to 112 s each on one H100.", "HSE06 single point of the defect in the perfect supercell, with a search for lower electronic states, in our DFT code, 3 runs (576 atoms): 114 to 627 s each on one H100.", "HSE06 single point of the host alone in the perfect supercell, with a search for lower electronic states, in our DFT code (576 atoms): 79 s on one H200.", "dielectric-dependent r²SCAN hybrid single point of the defect in the perfect supercell, with a search for lower electronic states, in our DFT code (576 atoms): 285 s on one H100.", "dielectric-dependent r²SCAN hybrid single point of the host alone in the perfect supercell, with a search for lower electronic states, in our DFT code (576 atoms): 112 s on one H200."]}